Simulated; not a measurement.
{"series": "Ions by the loss of Me from GeMe₄₋ₙ(OMe)ₙ, in the gas", "what_changes": "the number of Me ligands that OMe replaces, n", "about": "These values are gathered from the members' own records, and the series may have further members that aren't given here. A pair of members is compared in the methods that have both. The methods disagree on it if two put it in opposite orders, each by more than any stated margin, and it's otherwise too close to tell if one is within that margin. Signs are counted likewise. A percentage is null where the mean size is within the margin. Agreement between methods doesn't show that they're right.", "quantities": [{"quantity": "the threshold at 0 K of dissociative attachment, with the electron on what is lost, in eV", "methods_and_checks": ["A threshold is the least energy that an electron has to bring for the parts at rest, with no barrier or resonance calculated, and a negative one means that the step gives out energy. Single points in PySCF, in a triple-zeta basis with diffuse functions (quadruple zeta for CCSD(T)), on ωB97X-D3(BJ) structures, with a shared spin–orbit shift and, unless the value is vertical, zero-point energy. A member may never have been made. Each ion has the lowest form that any start reached. Other isomers weren't searched for, and may lie lower. Thresholds of attachment aren't checked against measurements."], "members": [{"member": "e⁻ + GeMe4 → GeMe3 + CH3⁻", "ωB97M-V": 3.39, "PBE0-D3(BJ)": 3.42, "r²SCAN-D4": 3.3, "B2GP-PLYP-D3(BJ)": 3.45, "CCSD(T)": 3.43}, {"member": "e⁻ + GeMe3(OMe) → GeMe2(OMe) + CH3⁻", "ωB97M-V": 3.36, "PBE0-D3(BJ)": 3.38, "r²SCAN-D4": 3.25, "B2GP-PLYP-D3(BJ)": 3.42, "CCSD(T)": 3.41}, {"member": "e⁻ + GeMe2(OMe)2 → GeMe(OMe)2 + CH3⁻", "ωB97M-V": 3.4, "PBE0-D3(BJ)": 3.41, "r²SCAN-D4": 3.26, "B2GP-PLYP-D3(BJ)": 3.46, "CCSD(T)": 3.47}, {"member": "e⁻ + GeMe(OMe)3 → Ge(OMe)3 + CH3⁻", "ωB97M-V": 3.4, "PBE0-D3(BJ)": 3.4, "r²SCAN-D4": 3.23, "B2GP-PLYP-D3(BJ)": 3.46}], "agreement": {"margin": 0.05, "all methods": {"on_each_member's_sign": {"agree": 4, "disagree": 0}, "on_each_pair's_order": {"agree": 0, "disagree": 0, "too_close_to_tell": 6}}, "PBE0-D3(BJ) against ωB97M-V": {"on_each_member's_sign": {"agree": 4, "disagree": 0}, "on_each_pair's_order": {"agree": 0, "disagree": 0, "too_close_to_tell": 6}, "mean_difference": 0.015, "mean_absolute_difference_as_percent_of_the_mean_size": 0.4, "mean_absolute_difference_in_changes_between_members_as_percent_of_their_mean_size": null}, "r²SCAN-D4 against ωB97M-V": {"on_each_member's_sign": {"agree": 4, "disagree": 0}, "on_each_pair's_order": {"agree": 0, "disagree": 0, "too_close_to_tell": 6}, "mean_difference": -0.128, "mean_absolute_difference_as_percent_of_the_mean_size": 3.8, "mean_absolute_difference_in_changes_between_members_as_percent_of_their_mean_size": null}, "B2GP-PLYP-D3(BJ) against ωB97M-V": {"on_each_member's_sign": {"agree": 4, "disagree": 0}, "on_each_pair's_order": {"agree": 0, "disagree": 0, "too_close_to_tell": 6}, "mean_difference": 0.06, "mean_absolute_difference_as_percent_of_the_mean_size": 1.8, "mean_absolute_difference_in_changes_between_members_as_percent_of_their_mean_size": null}, "CCSD(T) against ωB97M-V": {"on_each_member's_sign": {"agree": 3, "disagree": 0}, "on_each_pair's_order": {"agree": 0, "disagree": 0, "too_close_to_tell": 3}, "mean_difference": 0.0533, "mean_absolute_difference_as_percent_of_the_mean_size": 1.6, "mean_absolute_difference_in_changes_between_members_as_percent_of_their_mean_size": null}}}, {"quantity": "the threshold at 0 K of dissociative ionisation, in eV", "methods_and_checks": ["A threshold is the least energy that an electron has to bring for the parts at rest, with no barrier or resonance calculated, and a negative one means that the step gives out energy. Single points in PySCF, in a triple-zeta basis with diffuse functions (quadruple zeta for CCSD(T)), on ωB97X-D3(BJ) structures, with a shared spin–orbit shift and, unless the value is vertical, zero-point energy. A member may never have been made. Each ion has the lowest form that any start reached. Other isomers weren't searched for, and may lie lower. The check that follows covers only the members that are marked as within it. On 16 measured thresholds of dissociative ionisation (of halomethanes, three hydrides and three carbonyls), ωB97M-V is off by a mean of 0.25 eV (2.1%), which passes the limit of 3% that was set beforehand, as do its trends."], "members": [{"member": "e⁻ + GeMe4 → GeMe3⁺ + CH3 + 2 e⁻", "ωB97M-V": 9.68, "PBE0-D3(BJ)": 9.61, "r²SCAN-D4": 9.53, "B2GP-PLYP-D3(BJ)": 9.65, "CCSD(T)": 9.81}, {"member": "e⁻ + GeMe3(OMe) → GeMe2(OMe)⁺ + CH3 + 2 e⁻", "ωB97M-V": 9.71, "PBE0-D3(BJ)": 9.63, "r²SCAN-D4": 9.51, "B2GP-PLYP-D3(BJ)": 9.63, "CCSD(T)": 9.78}, {"member": "e⁻ + GeMe2(OMe)2 → GeMe(OMe)2⁺ + CH3 + 2 e⁻", "ωB97M-V": 10.03, "PBE0-D3(BJ)": 9.95, "r²SCAN-D4": 9.81, "B2GP-PLYP-D3(BJ)": 9.92, "CCSD(T)": 10.05}, {"member": "e⁻ + GeMe(OMe)3 → Ge(OMe)3⁺ + CH3 + 2 e⁻", "ωB97M-V": 10.54, "PBE0-D3(BJ)": 10.45, "r²SCAN-D4": 10.29, "B2GP-PLYP-D3(BJ)": 10.38}], "agreement": {"margin": 0.05, "all methods": {"on_each_member's_sign": {"agree": 4, "disagree": 0}, "on_each_pair's_order": {"agree": 5, "disagree": 0, "too_close_to_tell": 1}}, "PBE0-D3(BJ) against ωB97M-V": {"on_each_member's_sign": {"agree": 4, "disagree": 0}, "on_each_pair's_order": {"agree": 5, "disagree": 0, "too_close_to_tell": 1}, "mean_difference": -0.08, "mean_absolute_difference_as_percent_of_the_mean_size": 0.8, "mean_absolute_difference_in_changes_between_members_as_percent_of_their_mean_size": 2.1}, "r²SCAN-D4 against ωB97M-V": {"on_each_member's_sign": {"agree": 4, "disagree": 0}, "on_each_pair's_order": {"agree": 5, "disagree": 0, "too_close_to_tell": 1}, "mean_difference": -0.205, "mean_absolute_difference_as_percent_of_the_mean_size": 2.1, "mean_absolute_difference_in_changes_between_members_as_percent_of_their_mean_size": 11.0}, "B2GP-PLYP-D3(BJ) against ωB97M-V": {"on_each_member's_sign": {"agree": 4, "disagree": 0}, "on_each_pair's_order": {"agree": 5, "disagree": 0, "too_close_to_tell": 1}, "mean_difference": -0.095, "mean_absolute_difference_as_percent_of_the_mean_size": 1.0, "mean_absolute_difference_in_changes_between_members_as_percent_of_their_mean_size": 14.5}, "CCSD(T) against ωB97M-V": {"on_each_member's_sign": {"agree": 3, "disagree": 0}, "on_each_pair's_order": {"agree": 2, "disagree": 0, "too_close_to_tell": 1}, "mean_difference": 0.0733, "mean_absolute_difference_as_percent_of_the_mean_size": 0.7, "mean_absolute_difference_in_changes_between_members_as_percent_of_their_mean_size": 31.4}}}, {"quantity": "the threshold at 0 K of dissociative attachment, with the electron on what remains, in eV", "methods_and_checks": ["A threshold is the least energy that an electron has to bring for the parts at rest, with no barrier or resonance calculated, and a negative one means that the step gives out energy. Single points in PySCF, in a triple-zeta basis with diffuse functions (quadruple zeta for CCSD(T)), on ωB97X-D3(BJ) structures, with a shared spin–orbit shift and, unless the value is vertical, zero-point energy. A member may never have been made. Each ion has the lowest form that any start reached. Other isomers weren't searched for, and may lie lower. Thresholds of attachment aren't checked against measurements."], "members": [{"member": "e⁻ + GeMe4 → GeMe3⁻ + CH3", "ωB97M-V": 2.22, "PBE0-D3(BJ)": 2.24, "r²SCAN-D4": 2.04, "B2GP-PLYP-D3(BJ)": 2.24, "CCSD(T)": 2.22}, {"member": "e⁻ + GeMe3(OMe) → GeMe2(OMe)⁻ + CH3", "ωB97M-V": 1.85, "PBE0-D3(BJ)": 1.88, "r²SCAN-D4": 1.67, "B2GP-PLYP-D3(BJ)": 1.89, "CCSD(T)": 1.89}, {"member": "e⁻ + GeMe2(OMe)2 → GeMe(OMe)2⁻ + CH3", "ωB97M-V": 1.41, "PBE0-D3(BJ)": 1.45, "r²SCAN-D4": 1.25, "B2GP-PLYP-D3(BJ)": 1.47, "CCSD(T)": 1.49}, {"member": "e⁻ + GeMe(OMe)3 → Ge(OMe)3⁻ + CH3", "ωB97M-V": 0.84, "PBE0-D3(BJ)": 0.89, "r²SCAN-D4": 0.69, "B2GP-PLYP-D3(BJ)": 0.93}], "agreement": {"margin": 0.05, "all methods": {"on_each_member's_sign": {"agree": 4, "disagree": 0}, "on_each_pair's_order": {"agree": 6, "disagree": 0}}, "PBE0-D3(BJ) against ωB97M-V": {"on_each_member's_sign": {"agree": 4, "disagree": 0}, "on_each_pair's_order": {"agree": 6, "disagree": 0}, "mean_difference": 0.035, "mean_absolute_difference_as_percent_of_the_mean_size": 2.2, "mean_absolute_difference_in_changes_between_members_as_percent_of_their_mean_size": 2.2}, "r²SCAN-D4 against ωB97M-V": {"on_each_member's_sign": {"agree": 4, "disagree": 0}, "on_each_pair's_order": {"agree": 6, "disagree": 0}, "mean_difference": -0.168, "mean_absolute_difference_as_percent_of_the_mean_size": 10.6, "mean_absolute_difference_in_changes_between_members_as_percent_of_their_mean_size": 2.4}, "B2GP-PLYP-D3(BJ) against ωB97M-V": {"on_each_member's_sign": {"agree": 4, "disagree": 0}, "on_each_pair's_order": {"agree": 6, "disagree": 0}, "mean_difference": 0.0525, "mean_absolute_difference_as_percent_of_the_mean_size": 3.3, "mean_absolute_difference_in_changes_between_members_as_percent_of_their_mean_size": 5.0}, "CCSD(T) against ωB97M-V": {"on_each_member's_sign": {"agree": 3, "disagree": 0}, "on_each_pair's_order": {"agree": 3, "disagree": 0}, "mean_difference": 0.04, "mean_absolute_difference_as_percent_of_the_mean_size": 2.2, "mean_absolute_difference_in_changes_between_members_as_percent_of_their_mean_size": 9.9}}}]}